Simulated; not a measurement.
{"formula": "CaCuZnSn2", "space_group": "I-4m2", "property": "orbital make-up of the electronic states", "method": {"name": "r²SCAN, with Löwdin's projections of the states", "program": "our DFT code", "known_error": "In our tests on 61 crystals, our DFT code and VASP agreed within 0.05 eV on a centre and 1 point on a share nine times in ten, but another choice of orbitals often changes a share by 10 to 60% of itself, and typically moves a centre by 0.1 eV, or by 0.3 for an early metal's d and 0.7 for a metal's p."}, "notes": ["Our DFT code projects the states on free atoms' orbitals, made orthogonal by Löwdin's method, and our own script averages over energy, so counts and shares are approximate.", "A shell's centre is the mean energy of the middle 80% of its filled states, over all its element's atoms, and its marks are the means around their 10% and 90% points. Its count includes its share of the bonds, so a formally empty shell has one too.", "In our tests against measurement (in arXiv:1505.05245 and arXiv:2007.11150), r²SCAN put the d states of Zn and Cd 1.6 to 3.2 eV too high.", "Energies are from the Fermi level, and states are counted down to −12 eV, or −17 for Zn 3d, Sn 5s and Sn 5p. A shell may have gaps between its marks, so its centre is a mean and needn't be a level. Weight in a distant band can pull a mark far out, and the centre too.", "Densities of states are of both spins, and are converged to about 5%, except beside narrow peaks and in dips. Those at the Fermi level are averaged over about 0.1 eV, so beside a steep edge they take in its tail.", "The rest of the states lies in shells that aren't named, such as most elements' outer s, or in no orbital, as between the atoms. Most metals' empty p shells aren't projected on, so their neighbours' counts and shares take in part of that weight.", "The empty d shell of Ca is projected on for the shares, and not for the counts.", "The d shell of Ca is wide enough to take in part of the neighbours' states, so its weight at the Fermi level can be too high.", "These states are calculated without spin–orbit coupling, which would split Sn 5p."], "values": {"filled_shells": {"Cu 3d": {"electrons_per_atom": 9.8, "centre_eV": -3.24, "lower_mark_eV": -3.8, "upper_mark_eV": -2.3}, "Zn 3d": {"electrons_per_atom": 10.0, "centre_eV": -7.95, "lower_mark_eV": -8.3, "upper_mark_eV": -7.6}, "Sn 5s": {"electrons_per_atom": 1.6, "centre_eV": -7.96, "lower_mark_eV": -9.9, "upper_mark_eV": -3.0}, "Sn 5p": {"electrons_per_atom": 3.7, "centre_eV": -2.97, "lower_mark_eV": -6.4, "upper_mark_eV": -0.8}}, "states_at_the_fermi_level_per_eV_per_atom": 0.2, "mean_states_per_eV_per_atom_in_ranges_from_the_fermi_level": {"−1.5 to 0 eV": 0.34, "−0.3 to 0 eV": 0.2, "0 to 0.3 eV": 0.21, "0 to 1.5 eV": 0.31}, "shares_at_the_fermi_level_percent": {"Sn 5p": 57, "Ca 3d": 18, "Cu 3d": 8, "Sn 5s": 4, "Zn 3d": 1, "the rest": 12}, "states_at_the_fermi_level_per_eV_per_atom_of_its_element": {"Ca 3d": 0.18, "Cu 3d": 0.076, "Zn 3d": 0.008, "Sn 5s": 0.021, "Sn 5p": 0.28}}, "structure": {"cell": {"a": 4.386, "c": 11.561}, "sites": [["Ca", "2a", 0, 0, 0], ["Cu", "2c", 0, 0.5, 0.25], ["Zn", "2d", 0, 0.5, 0.75], ["Sn", "4e", 0, 0, 0.3784]], "relaxed_in": "r²SCAN", "starting_structure": "a calculated one from the Alexandria database"}, "ground_state": {"method": "r²SCAN", "program": "our DFT code", "energy_above_hull_meV_per_atom": 69, "magnetic_order": "none"}, "notes_on_the_results": {"notes": ["Within 1.5 eV of the Fermi level the density of states, per eV and atom and averaged over about 0.1 eV, is highest (0.52) at the lower end of that range. Within 1.5 eV of the Fermi level it is lowest (0.17) at +0.50 eV."]}, "run_times": {"this_property": ["Our DFT code, r²SCAN single point with density of states, 2 runs (5 atoms, 9×9×9 k-mesh, 16×16×16 k-mesh for the density of states): 52 s each on 4 vCPUs (AMD EPYC).", "Of these, the runs added for the analysis of the shells (methods run: r²SCAN) used 3.5 vCPU-minutes.", "Of these, the runs added for the analysis of the Fermi level (methods run: r²SCAN) used 3.5 vCPU-minutes.", "A calculation may also rest on runs that weren't added for it."]}}